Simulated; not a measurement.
{"guest": "Ta", "face": "RhAl(110)", "about": "Ta in place of Al, from the face inwards. That bears on whether it gathers at the face of a growing film of RhAl, or is buried in it. The face was cut from the crystal with a = 2.99 Å, with Al and Rh outermost.", "method": "Plane-wave PAW DFT in VASP 6.6.1, with its usual datasets at 450 eV. rev-vdW-DF2 made the structures, from the proposals of the learned potential PET-MAD. RPBE, BEEF-vdW and r²SCAN+rVV10 are single points on those, with all lengths scaled to each one's own lattice. The face is an ideal one, in a small cell with no other defect, and energies are electronic unless they say otherwise. The slab is Al36Rh36, 10.7 Å thick with its lowest 24 atoms held, in a cell of 0.76 nm² by 24.1 Å. Its k-mesh is 3×3 for structures and 4×4 shifted for energies, which are extrapolated from a Gaussian smearing of 0.2 eV, and have a dipole correction. The slab's runs have no spin, and each state was tested for a magnet from one start in rev-vdW-DF2. Against rev-vdW-DF2's, lengths are +1.1% in RPBE, +0.7% in BEEF-vdW, -0.5% in r²SCAN+rVV10. The guest is counted from solid Ta, and the atom that it replaces from solid Al, which needn't be in equilibrium with this compound.", "search": "One Al atom was replaced in each of 3 of its planes. At each site, PET-MAD relaxed 32 starts up to 1.5 Å off the site, and DFT the lowest one or two that stayed within 2.4 Å of it and left the other atoms on theirs. Any structure in which whole planes of the film had slid was set aside, even if lower, since these values are for the unfaulted film. The guest may be lower between the atoms, on top of the face, or where a neighbour has filled the site, none of which is sought here, and nor is any barrier.", "known_errors": ["Our check against measurements, mostly quoted ones, had only lone atoms in pure metals, with no halogen and only two on a lattice site. It added the interstitials' zero-point energies. For the deepest H's energy against the enthalpy of solution in the bulk, in 14 cases (H), rev-vdW-DF2 was off by a mean 0.11 eV (24% of their mean size), and by 21% in the changes between them, which met our mark. The first figure is 42% in RPBE, 52% in BEEF-vdW and 23% in r²SCAN+rVV10. For the face's state against the deepest, beside the enthalpy of segregation, in 15 cases (C, S, Si and H), rev-vdW-DF2 was off by a mean 0.29 eV (23% of their mean size), and by 56% in the changes between them, which missed our mark. The first figure is 25% in RPBE, 25% in BEEF-vdW and 30% in r²SCAN+rVV10. Those on a lattice site were off by 0.70 eV (50%) and 0.75 eV (79%), against measurements that we had marked beforehand as weak.", "In random samples, the differences between a case's states and tops moved by a mean 0.01 eV (1% of their mean size) and at most 0.10 eV, in 174 cases, with two more k-points each way in rev-vdW-DF2. Lone atoms' formation energies then moved by a mean 0.01 eV (1% of their mean size) and at most 0.14 eV, in 171 cases. The Bader charges' grid wasn't tested.", "Our DFT code, a second code with its own datasets, differed on the energies between states and tops by a mean 0.02 eV (1% of their mean size) and at most 0.14 eV, in 122 cases, and in r²SCAN+rVV10 by a mean 0.02 eV (1% of their mean size) and at most 0.15 eV, in 122 cases. It didn't repeat the formation energies.", "On lattice sites, a larger slab moved those differences in rev-vdW-DF2 by a mean 0.11 eV (13% of their mean size) and at most 0.53 eV, in 18 cases, and the formation energies by a mean 0.09 eV (5% of their mean size) and at most 0.59 eV, in 20 cases.", "Between the atoms, a larger slab moved those differences in rev-vdW-DF2 by a mean 0.08 eV (4% of their mean size) and at most 0.37 eV, in 9 cases, and the formation energies by a mean 0.05 eV (4% of their mean size) and at most 0.20 eV, in 9 cases.", "With three times the starts, on the same potential, 1 of 119 states and 1 of 15 tops were new or over 0.05 eV lower."], "sites": [{"site_under_the_outermost_atoms_Å": 0.0, "the_guest_lies": "in the site", "formation_energy_eV": {"rev-vdW-DF2": 1.39, "RPBE": 1.32, "BEEF-vdW": 1.46, "r²SCAN+rVV10": 1.41, "range": "0.14 eV, 10% of their mean size", "signs": "agree"}, "energy_over_that_at_4.3_Å_eV": {"rev-vdW-DF2": -0.12, "RPBE": -0.13, "BEEF-vdW": -0.11, "r²SCAN+rVV10": -0.25, "range": "0.14 eV, 92% of their mean size", "signs": "agree"}, "in_rev-vdW-DF2": {"move_off_the_site_Å": 0.03, "height_over_the_clean_face's_outermost_atoms_Å": -0.03, "nearest_neighbours_Å": {"Rh": [2.6, 2.6, 2.61, 2.61, 2.65, 2.65], "Al": [3.02, 3.02, 3.03, 3.03]}, "bader_charge_e": 1.19, "largest_move_of_a_film_atom_Å": 0.12, "it_and_its_neighbours_Å": "Ta 0.00 0.00 -0.03; Rh -1.48 -2.14 -0.18; Rh 1.48 2.14 -0.18; Rh -2.50 0.72 -0.18; Rh 2.50 -0.72 -0.18; Rh -0.50 1.41 -2.22; Rh 0.50 -1.41 -2.22; Al 1.02 -2.85 0.11; Al -1.02 2.85 0.11; Al 2.01 0.71 -2.18; Al -2.01 -0.71 -2.18"}}, {"site_under_the_outermost_atoms_Å": 2.2, "the_guest_lies": "in the site", "formation_energy_eV": {"rev-vdW-DF2": 1.03, "RPBE": 1.0, "BEEF-vdW": 1.12, "r²SCAN+rVV10": 1.12, "range": "0.12 eV, 11% of their mean size", "signs": "agree"}, "energy_over_that_at_4.3_Å_eV": {"rev-vdW-DF2": -0.47, "RPBE": -0.46, "BEEF-vdW": -0.45, "r²SCAN+rVV10": -0.53, "range": "0.08 eV, 17% of their mean size", "signs": "agree"}, "in_rev-vdW-DF2": {"move_off_the_site_Å": 0.11, "height_over_the_clean_face's_outermost_atoms_Å": -2.07, "nearest_neighbours_Å": {"Rh": [2.51, 2.51, 2.61, 2.61, 2.61, 2.61, 2.72, 2.72], "Al": [3.01, 3.01, 3.05, 3.05]}, "bader_charge_e": 1.39, "largest_move_of_a_film_atom_Å": 0.11, "it_and_its_neighbours_Å": "Ta 0.00 0.00 -2.07; Rh -0.52 1.45 -0.09; Rh 0.52 -1.45 -0.09; Rh -1.49 -2.13 -2.23; Rh 1.49 2.13 -2.23; Rh -2.51 0.71 -2.23; Rh 2.51 -0.71 -2.23; Rh 0.50 -1.42 -4.33; Rh -0.50 1.42 -4.33; Al 1.01 -2.84 -2.16; Al -1.01 2.84 -2.16; Al 2.01 0.71 0.11; Al -2.01 -0.71 0.11"}}, {"site_under_the_outermost_atoms_Å": 4.3, "the_guest_lies": "in the site", "formation_energy_eV": {"rev-vdW-DF2": 1.5, "RPBE": 1.46, "BEEF-vdW": 1.57, "r²SCAN+rVV10": 1.65, "range": "0.19 eV, 12% of their mean size", "signs": "agree"}, "in_rev-vdW-DF2": {"move_off_the_site_Å": 0.05, "height_over_the_clean_face's_outermost_atoms_Å": -4.26, "nearest_neighbours_Å": {"Rh": [2.57, 2.57, 2.61, 2.61, 2.61, 2.61, 2.64, 2.64], "Al": [3.02, 3.02, 3.02, 3.02, 3.05, 3.05]}, "bader_charge_e": 1.37, "largest_move_of_a_film_atom_Å": 0.12, "it_and_its_neighbours_Å": "Ta 0.00 0.00 -4.26; Rh -0.51 1.43 -2.19; Rh 0.51 -1.43 -2.19; Rh 1.50 2.14 -4.31; Rh -1.50 -2.14 -4.31; Rh 2.51 -0.72 -4.31; Rh -2.51 0.72 -4.31; Rh 0.50 -1.42 -6.43; Rh -0.50 1.42 -6.43; Al -1.01 2.85 -4.28; Al 1.01 -2.85 -4.28; Al -2.01 -0.71 -2.11; Al 2.01 0.71 -2.11; Al 2.00 0.71 -6.45; Al -2.00 -0.71 -6.45"}}], "run_times": ["rev-vdW-DF2 single points on a crystal at several volumes in VASP, 3 runs (1 to 2 atoms): 364 to 419 s each on 16 vCPUs (AMD EPYC).", "RPBE single points on a crystal at several volumes in VASP, 3 runs (1 to 2 atoms): 19 to 27 s each on 16 vCPUs (AMD EPYC).", "BEEF-vdW single points on a crystal at several volumes in VASP, 3 runs (1 to 2 atoms): 347 to 402 s each on 16 vCPUs (AMD EPYC).", "r²SCAN+rVV10 single points on a crystal at several volumes in VASP, 3 runs (1 to 2 atoms): 97 to 111 s each on 16 vCPUs (AMD EPYC).", "a search with the learned potential PET-MAD, 4 runs (72 atoms): 37 to 64 s each on 16 vCPUs (AMD EPYC, Intel Xeon).", "rev-vdW-DF2 relaxation of a slab in VASP, with the learned potential PET-MAD choosing the steps, 5 runs (72 atoms): 857 to 1,335 s each on 16 vCPUs (AMD EPYC, Intel Xeon).", "rev-vdW-DF2 single point on a slab in VASP, with Bader's charges by critic2, 4 runs (72 atoms): 408 to 868 s each on 16 vCPUs (AMD EPYC).", "RPBE, BEEF-vdW and r²SCAN+rVV10 single points on a slab in VASP, 4 runs (72 atoms): 2,182 to 4,052 s each on 16 vCPUs (AMD EPYC).", "rev-vdW-DF2 test for spin in VASP, 4 runs (72 atoms): 1,747 to 9,857 s each on 16 vCPUs (AMD EPYC, Intel Xeon)."]}